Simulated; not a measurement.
{"step": "CH2CH(CH2)O* → CH2CH(CH)O* + H*", "face": "Mo(111)", "about": "Part of a network of reactions for the thermal atomic layer deposition of Mo on itself. The slab was cut from the crystal at rev-vdW-DF2's lattice (a = 3.149 Å), and is 9.7 Å thick, with its lowest 50% of atoms held. In rev-vdW-DF2 its surface energy is 8% above that of the lowest face that was tried, (110). In rev-vdW-DF2's tests of this slab with Cl, CO and an adatom, a finer k-mesh than the energies' moved an energy of adsorption by up to 0.03 eV (1.5%), a wider cell (where the site was the same) by 0.010 eV (0.6%), and more held layers by 0.06 eV (3.7%), where the percentages are of those energies' mean size.", "method": "Plane-wave PAW DFT in our DFT code. rev-vdW-DF2 made the structures and vibrations, from starts that learned potentials proposed, and r²SCAN+rVV10, optB88-vdW and RPBE are single points on those structures. optB88-vdW is close kin to rev-vdW-DF2, so their agreement shows little, and RPBE has no dispersion, so it binds large fragments too weakly. A star marks what is adsorbed. Each fragment is alone in its cell on a clean face, where a film that grows is crowded and rough. Energies are electronic, with no zero-point energy unless they say so. The slab is Mo84, with its lowest 42 atoms held, in a cell of 1.20 nm² by 25 Å, with a dipole correction. Its k-mesh is 2×2 shifted for structures and 3×3 shifted for energies, which are extrapolated from a Gaussian smearing of 0.2 eV. Each energy had a search for lower electronic states. rev-vdW-DF2's also tested for a magnet, and the other methods have spin only where it found one. Wavenumbers are with the slab held still, so by the reduced mass the stretch of a bond to one of its atoms is too low, by up to about half where that atom is much the lighter. Reactants and products are each at their lowest found, and apart, from runs that aren't among those timed here. Atoms count as bonded within 1.22 times the sum of their covalent radii plus 0.1 Å, and hollows of different stacking aren't told apart.", "search": "The learned potential PET-MAD began 18 scans and 40 guesses with the bonds half made, and refined the lowest, which it also tried at 24 other places. Another learned potential climbed from 32 copies of the lowest tops. DFT tried 3 of the lowest paths, and a lower one may exist. Moves between sites and conformers are taken to be faster than the step. One calculator jumped between all these structures, which is the likely cause of any warning on its trajectory's energy.", "known_errors": ["Against 15 barriers of small molecules on Ru, Rh, Ir and NiAl, derived from measurements (three are those of functionals that match molecular beams, one of them RPBE), the mean absolute error was 0.41 eV (46% of the mean size) in rev-vdW-DF2, 0.50 (55%) in r²SCAN+rVV10, 0.35 (39%) in optB88-vdW and 0.16 (18%) in RPBE. On average rev-vdW-DF2 put the 7 from the gas 0.56 eV (77%) too low, the 5 splittings on the surface 0.29 eV (31%) too low and the 3 recombinations 0.28 eV (22%) too high. In rev-vdW-DF2, 29 differences between them of over 0.2 eV (0.87 on average) were 58% off, and 86% had the right sign. So rev-vdW-DF2 missed our pass mark (0.2 eV and 25%, with differences under 50% off and 85% right in sign). RPBE met it. Trends between faces are barely tested. No measured case had a halogen, a precursor or a large ligand, or was on Mo or a silicide.", "A random 162 steps were searched again on PET-MAD alone, about three times as hard and from another seed. In rev-vdW-DF2 its top was over 0.1 eV lower (about 14% of a typical barrier) in 24, and that much higher in 11. Only 10 of the lower ones were converged saddles that lead to the products, and those were at most 0.5 eV lower.", "As a test of the program alone, VASP made r²SCAN+rVV10 single points on the same structures for 1099 steps of smaller fragments without spin. Its barriers differed from our DFT code's by a mean 0.004 eV (0.6% of their mean size), and by at most 0.03."], "outcome": "The top is a saddle that was converged on DFT's forces, with a negative curvature along its mode. DFT relaxations from its two sides gave the structures before and after it. Those could stop at 0.05 eV/Å, so either may be a shelf and no true minimum.", "top_above_the_reactants_eV": {"rev-vdW-DF2": 0.7, "r²SCAN+rVV10": 0.68, "optB88-vdW": 0.88, "RPBE": 1.02, "range": "0.34 eV, 41% of their mean size (0.20 eV without RPBE)"}, "reaction_energy_eV": {"rev-vdW-DF2": -0.18, "r²SCAN+rVV10": -0.32, "optB88-vdW": -0.1, "RPBE": 0.09, "range": "0.41 eV, 238% of their mean size (0.22 eV without RPBE)", "signs": "differ, but only by RPBE's"}, "rates": {"about": "By transition-state theory, at kT/h over the highest in free energy of the top and the two sides, with no tunnelling, diffusion or count of equivalent paths. Where two fragments meet, a constant is per site, and is to be multiplied by both coverages. The adsorbate's atoms vibrate harmonically on a rigid slab, with imaginary modes and those under 50 cm⁻¹ raised to that, which understates the entropy of what is loosely bound.", "°C": [200, 300, 400], "forward": {"rev-vdW-DF2_zero_point_change_to_the_top_eV": -0.18, "rev-vdW-DF2_prefactor_over_the_top_at_300_°C_per_s": "2.9e+12", "log10_rate_constant_per_s": {"rev-vdW-DF2": [6.8, 7.8, 8.6], "r²SCAN+rVV10": [7.1, 8.1, 8.8], "optB88-vdW": [5.0, 6.3, 7.3], "RPBE": [3.5, 5.1, 6.2], "range": [3.6, 3.0, 2.6], "range_without_RPBE": [2.1, 1.8, 1.5]}}, "backward": {"rev-vdW-DF2_zero_point_change_to_the_top_eV": -0.01, "rev-vdW-DF2_prefactor_over_the_top_at_300_°C_per_s": "3.2e+12", "log10_rate_constant_per_s": {"rev-vdW-DF2": [3.2, 4.8, 6.0], "r²SCAN+rVV10": [2.0, 3.8, 5.1], "optB88-vdW": [2.2, 4.0, 5.3], "RPBE": [2.7, 4.4, 5.6], "range": [1.2, 1.0, 0.9], "range_without_RPBE": [1.2, 1.0, 0.9]}}}, "in_rev-vdW-DF2": {"apart": {"CH2CH(CH2)O*": "C to 1 Mo (×2); O to 1 Mo", "CH2CH(CH)O*": "C to 3 Mo (×2); O to 2 Mo", "H*": "H to 2 Mo"}, "along_the_path": {"before": {"eV_against_the_top_on_the_structures_mesh": -0.49, "parting_C1–H2_Å": 1.14, "bonded": "C to 2 Mo; H to 1 Mo; C to 1 Mo; O to 2 Mo"}, "top": {"eV_against_the_top_on_the_structures_mesh": 0.0, "parting_C1–H2_Å": 1.46, "bonded": "C to 4 Mo; H to 3 Mo; C to 1 Mo; O to 2 Mo"}, "after": {"eV_against_the_top_on_the_structures_mesh": -0.3, "parting_C1–H2_Å": 2.13, "bonded": "C to 4 Mo; H to 3 Mo; H to 1 Mo; C to 1 Mo (×2); O to 2 Mo"}}, "at_the_top": {"bonds_to_the_slab_Å": {"C1–Mo(s)": [2.33, 2.38, 2.43, 2.49], "H2–Mo(s)": [1.97, 2.05, 2.15], "C6–Mo(s)": [2.19], "O9–Mo(s)": [2.07, 2.16]}, "own_bonds_Å": {"C1–H3": 1.14, "C1–C4": 1.57, "C4–H5": 1.11, "C4–C6": 1.52, "C6–H7": 1.11, "C6–H8": 1.11, "C4–O9": 1.45}, "bader_charge_e": -1.77, "bader_charges_e": {"C1": -0.66, "H2": -0.15, "H3": -0.03, "C4": 0.48, "H5": 0.01, "C6": -0.33, "H7": -0.0, "H8": -0.01, "O9": -1.07}, "work_function_eV": {"clean": 4.27, "with_it": 4.14}, "d_band_centre_of_the_bonded_atoms_when_clean_eV": -0.17, "largest_move_of_a_slab_atom_Å": 0.12, "wavenumbers_cm-1": "752i 149 238 258 286 357 376 405 472 558 576 650 787 828 921 967 1028 1060 1129 1206 1234 1260 1350 2543 2854 2883 2934", "structure_Å": "C1 0.00 0.00 0.84; H2 0.50 1.27 0.34; H3 0.87 -0.31 1.50; C4 -1.04 0.67 1.82; H5 -0.98 0.14 2.79; C6 -0.88 2.18 1.96; H7 -1.71 2.55 2.60; H8 0.07 2.44 2.45; O9 -2.36 0.42 1.29; Mo(s) -0.25 0.84 -1.43; Mo(s) 0.58 -1.69 -0.66; Mo(s) -1.91 -1.16 0.03; Mo(s) 2.31 0.38 0.01; Mo(s) 1.48 2.85 -0.74; Mo(s) -1.03 3.31 0.08; Mo(s) -2.81 1.34 -0.62"}}, "run_times": ["a search for a fragment's poses with the learned potential PET-MAD (93 atoms): 523 s on 16 vCPUs (Intel Xeon).", "a search for a step's saddles with the learned potential PET-MAD (93 atoms): 395 s on 16 vCPUs (AMD EPYC).", "rev-vdW-DF2 search for a saddle and its ends in our DFT code, with the learned potential PET-MAD choosing the steps (93 atoms): 1,353 s on 16 vCPUs (Intel Xeon).", "rev-vdW-DF2 relaxation of a slab in our DFT code (84 atoms): 71 s on 16 vCPUs (Intel Xeon).", "rev-vdW-DF2 single point on a slab in our DFT code, with a search for lower electronic states, 3 runs (84 to 93 atoms): 55 to 929 s each on 16 vCPUs (AMD EPYC, Intel Xeon).", "r²SCAN+rVV10 single point on a slab in our DFT code, with a search for lower electronic states, 2 runs (84 to 93 atoms): 183 to 380 s each on 16 vCPUs (AMD EPYC).", "optB88-vdW single point on a slab in our DFT code, with a search for lower electronic states, 2 runs (84 to 93 atoms): 81 to 288 s each on 16 vCPUs (Intel Xeon).", "RPBE single point on a slab in our DFT code, with a search for lower electronic states, 2 runs (84 to 93 atoms): 87 to 168 s each on 16 vCPUs (AMD EPYC, Intel Xeon).", "searches for saddles and their ends with a learned potential, and not DFT (93 atoms): 12 s on one shared H100.", "rev-vdW-DF2 force constants of an adsorbate by finite differences in our DFT code, 2 runs (93 atoms): 1,070 to 1,169 s each on 16 vCPUs (Intel Xeon)."]}